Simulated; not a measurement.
{"material": "amorphous SiO₂/largely crystalline HfO₂ with an oxide layer of 75% Al and 25% Ga", "family": "dipole layers between amorphous silica and largely crystalline hafnia", "design": {"dopant": "Ga", "codopant": "Al", "share": 75}, "added_cations_1e14_per_cm2": {"Al": 5.44, "Ga": 1.81}, "method": "Learned potentials made this structure. NEP89 quenched the two films, and PET-MAD relaxed them, and then, with every mass set to 25 u, melted the middle of the stack at 5000 K, held it at 3200 K for 4.5 ps, cooled it to 1400 K in 9 ps and then to 100 K, and relaxed it. r²SCAN at 500 eV (PAW, Γ point, dipole correction) then relaxed it for up to 12 steps, towards 0.12 eV/Å. Atoms tagged 0 stayed where the potentials put them, and those tagged 2 moved as one body. The undoped stacks' and crystalline oxides' values were calculated beforehand in the DFT code, with the same PAW files. A threshold shift is the vacuum step of a blank, which is the same stack with a layer of HfO₂, less this stack's.", "check_against_measurements": "This method missed its check: for six elements, differences between mean shifts were 0.32 V off, where 0.25 was allowed and predicting no change gives 0.44. That supports a large change's direction, and not its size. The other quantities are unchecked. Measured with Al alone, in other stacks: +40 mV for each 10¹⁴/cm² (Suarez-Segovia et al., IEEE Electron Device Letters), and +0.12 V for 0.56 nm of its oxide (Zheng et al., IEEE Transactions on Electron Devices, 2022). No measured shift was compared for Ga.", "limits": "There is no silicon channel, gate metal or fixed charge, and the layer was put at the interface by hand. The potentials have no explicit long-range electrostatics. PET-MAD's energies favour large dipoles more than r²SCAN's do, so it probably exaggerates differences between layers. The slab's free faces can set its gap. The melt's height is fixed by an assumed volume for each oxide, which the added thickness mostly repeats.", "note": "This is one small glass. Its step scatters from glass to glass by 0.6 to 1.2 V, depending on the layer, so only the mean of many is a prediction. A state's shares are as the DFT code divides it among the atoms, and another division would give other shares.", "zero_of_the_shifts": "The blank only adds HfO₂ to HfO₂, which should shift nothing, yet its vacuum step lies 0.26 ± 0.05 V from that of the stack with no layer, for an unknown cause. So the zero of these shifts is unsure by about that much, and those from the blank were mostly more negative than the measured ones.", "threshold_shift_of_all_cells_V": {"mean": 0.193, "standard_error": 0.076, "cells": 128, "mean_from_the_stack_with_no_layer": 0.458}, "r2SCAN": {"vacuum_step_hafnia_less_silica_eV": -1.492, "slab_gap_eV": 4.438, "highest_filled_state_shares": {"O": 0.94, "Si": 0.03, "Hf": 0.01, "Al": 0.02, "Ga": 0.0}, "lowest_empty_state_shares": {"O": 0.39, "Si": 0.0, "Hf": 0.61, "Al": 0.0, "Ga": 0.0}, "threshold_shift_V": 0.075, "largest_force_left_eV_per_angstrom": 0.069, "dopants": {"Al": {"effective_coordination_number": 4.06, "oxygen_bond_angstrom": 1.776, "share_of_its_oxygens_on_Si": 0.5, "share_of_its_oxygens_on_Hf": 0.55}, "Ga": {"effective_coordination_number": 3.91, "oxygen_bond_angstrom": 1.836, "share_of_its_oxygens_on_Si": 0.57, "share_of_its_oxygens_on_Hf": 0.29}}, "Si_O_Si_bridges": 40, "oxygens_on_one_Si": 16, "O_O_bonds": 0}, "structure_from_the_learned_potentials": {"cell_angstrom": [10.5, 10.5, 29.0], "elements": "O O O O O O Si O O O O O Si Si O O Si O O Si O O Si Si O O O Si O Si Si O O O O O Si O O O Si O O Si Si Si O Si Si Si Si Si O O Si Si O O O O O Si O O Si O O O O O O O Hf O Hf Hf O Hf Hf Hf O Hf O O O O O O O Hf Hf O Hf Hf O O O O Hf O O O Hf O O O O Hf O O O O O Hf O O O Hf Hf Hf O Hf O O O Hf Hf O O O O O O O O O O Hf Hf O O O Hf O O Al O Al O Al O Al O Ga O Al O O O O Ga Al O O", "tags": "11011101000011110100001111110101011001101010001011111001111110011000000121112121222212212121211121221121211211122111211112222122112212222121112211111111111111111111", "positions_angstrom": [[9.057, 3.389, 11.602], [2.396, 0.176, 14.138], [5.738, 10.232, 6.537], [2.565, 8.489, 12.665], [2.965, 5.908, 13.294], [5.556, 10.116, 10.658], [6.43, 6.566, 7.766], [9.064, 6.038, 11.249], [1.25, 0.537, 7.65], [0.655, 1.933, 5.53], [3.642, 8.702, 6.975], [6.142, 5.999, 9.287], [7.619, 2.229, 16.429], [4.953, 6.452, 10.281], [10.044, 1.281, 9.272], [4.799, 9.694, 13.139], [0.728, 7.141, 8.166], [1.931, 2.102, 9.9], [9.621, 7.134, 5.62], [8.644, 1.46, 8.505], [10.139, 5.967, 7.924], [3.02, 0.403, 5.857], [5.024, 3.406, 11.426], [9.651, 10.205, 11.865], [7.506, 4.848, 13.233], [5.305, 7.546, 11.436], [9.469, 8.742, 11.134], [1.953, 7.107, 13.173], [0.461, 9.756, 5.425], [3.328, 9.459, 13.707], [0.999, 1.764, 8.687], [1.727, 2.434, 12.425], [2.16, 6.698, 7.514], [0.672, 7.248, 9.793], [6.558, 2.888, 11.699], [4.944, 6.432, 7.051], [1.363, 0.512, 6.034], [7.752, 2.364, 9.499], [9.841, 9.932, 13.448], [7.773, 0.113, 8.278], [4.379, 0.647, 10.057], [8.379, 9.39, 6.108], [6.921, 2.661, 15.086], [7.14, 9.61, 7.165], [4.124, 10.233, 6.915], [3.674, 7.267, 7.686], [7.137, 8.841, 12.732], [10.28, 2.947, 6.515], [10.148, 7.264, 11.063], [7.538, 8.077, 14.156], [1.844, 1.294, 11.32], [7.94, 2.304, 11.114], [10.183, 4.76, 13.408], [0.056, 8.493, 7.571], [9.87, 8.713, 6.118], [5.715, 9.055, 11.933], [0.6, 0.283, 11.413], [8.75, 7.032, 13.948], [4.62, 2.251, 10.306], [7.316, 5.078, 16.222], [2.167, 3.896, 14.916], [9.252, 5.818, 6.568], [8.962, 2.128, 7.053], [4.646, 4.946, 10.875], [8.845, 4.822, 12.347], [9.746, 4.379, 5.924], [3.961, 7.389, 9.281], [6.796, 8.162, 7.829], [7.65, 5.815, 6.973], [4.055, 0.388, 8.408], [0.745, 3.134, 7.83], [3.147, 0.327, 11.107], [5.214, 6.719, 22.045], [8.49, 4.341, 19.272], [5.534, 0.244, 18.132], [8.908, 5.478, 17.555], [5.213, 2.835, 23.518], [6.785, 7.941, 19.461], [3.463, 4.131, 23.148], [1.563, 0.108, 18.224], [1.714, 2.836, 23.521], [6.965, 9.382, 23.146], [10.464, 0.353, 21.76], [6.964, 2.882, 21.564], [2.195, 8.703, 17.537], [5.216, 8.088, 23.516], [5.213, 0.028, 23.57], [3.507, 0.94, 18.156], [3.462, 2.881, 21.564], [1.584, 4.523, 16.839], [3.464, 9.382, 23.146], [10.178, 9.876, 18.734], [6.961, 4.132, 23.148], [10.259, 2.983, 19.401], [5.048, 9.338, 19.447], [0.263, 4.696, 18.423], [3.464, 0.354, 21.757], [8.676, 1.828, 19.878], [8.712, 6.718, 22.046], [10.467, 8.132, 21.56], [1.756, 6.891, 19.87], [8.49, 0.847, 16.384], [10.464, 9.379, 23.147], [1.644, 1.842, 19.916], [3.465, 5.604, 21.759], [7.354, 9.527, 18.289], [5.32, 1.725, 19.909], [1.713, 6.718, 22.044], [5.002, 4.805, 15.244], [0.628, 2.04, 17.73], [4.749, 7.452, 17.326], [8.714, 8.087, 23.517], [8.713, 0.028, 23.575], [6.961, 3.084, 19.5], [10.282, 5.367, 15.995], [2.599, 6.116, 16.698], [10.465, 2.879, 21.566], [8.967, 9.392, 17.033], [0.11, 8.047, 19.466], [3.494, 2.571, 19.385], [0.331, 10.392, 16.288], [5.215, 1.468, 22.046], [3.465, 8.131, 21.562], [1.713, 5.277, 23.572], [5.213, 5.278, 23.573], [5.546, 5.576, 17.205], [1.714, 1.468, 22.048], [8.715, 2.837, 23.521], [3.516, 8.483, 15.071], [4.38, 3.434, 12.901], [8.71, 5.278, 23.574], [6.962, 5.604, 21.759], [9.73, 7.498, 17.6], [6.967, 8.132, 21.561], [1.713, 8.086, 23.515], [6.966, 0.356, 21.758], [1.715, 0.027, 23.574], [3.414, 8.068, 19.351], [10.463, 4.132, 23.15], [1.963, 9.486, 19.826], [5.095, 6.867, 19.956], [8.753, 7.275, 19.994], [8.716, 1.469, 22.049], [10.461, 5.604, 21.76], [6.154, 7.504, 14.811], [10.166, 6.254, 14.492], [8.927, 3.134, 16.905], [2.279, 7.694, 16.107], [0.081, 2.002, 14.743], [3.67, 4.5, 14.072], [5.515, 4.254, 18.718], [6.688, 4.356, 14.686], [7.144, 6.538, 18.087], [0.863, 3.305, 13.712], [8.459, 0.805, 11.564], [5.136, 8.43, 15.876], [1.167, 7.322, 14.681], [2.963, 3.811, 18.049], [6.635, 2.004, 17.718], [5.343, 10.064, 16.371], [0.615, 0.202, 14.426], [10.06, 1.718, 16.391], [8.105, 8.968, 15.381], [0.618, 6.902, 12.32]]}, "structure_after_r2SCAN": {"cell_angstrom": [10.5, 10.5, 29.0], "elements": "O O O O O O Si O O O O O Si Si O O Si O O Si O O Si Si O O O Si O Si Si O O O O O Si O O O Si O O Si Si Si O Si Si Si Si Si O O Si Si O O O O O Si O O Si O O O O O O O Hf O Hf Hf O Hf Hf Hf O Hf O O O O O O O Hf Hf O Hf Hf O O O O Hf O O O Hf O O O O Hf O O O O O Hf O O O Hf Hf Hf O Hf O O O Hf Hf O O O O O O O O O O Hf Hf O O O Hf O O Al O Al O Al O Al O Ga O Al O O O O Ga Al O O", "tags": "11011101000011110100001111110101011001101010001011111001111110011000000121112121222212212121211121221121211211122111211112222122112212222121112211111111111111111111", "positions_angstrom": [[9.071, 3.537, 11.503], [2.458, 0.381, 13.936], [5.738, 10.232, 6.537], [2.642, 8.652, 12.506], [3.015, 6.064, 13.147], [5.608, 10.204, 10.561], [6.43, 6.566, 7.766], [9.097, 6.2, 11.171], [1.25, 0.537, 7.65], [0.655, 1.933, 5.53], [3.642, 8.702, 6.975], [6.142, 5.999, 9.287], [7.68, 2.487, 16.254], [4.974, 6.505, 10.279], [10.048, 1.275, 9.277], [4.89, 9.848, 13.025], [0.728, 7.141, 8.166], [1.993, 2.139, 9.828], [9.621, 7.134, 5.62], [8.644, 1.46, 8.505], [10.139, 5.967, 7.924], [3.02, 0.403, 5.857], [5.054, 3.479, 11.403], [9.709, 10.345, 11.838], [7.506, 5.053, 13.09], [5.369, 7.636, 11.386], [9.58, 8.91, 11.043], [2.039, 7.294, 13.076], [0.461, 9.756, 5.425], [3.393, 9.654, 13.533], [0.999, 1.764, 8.687], [1.84, 2.713, 12.286], [2.16, 6.698, 7.514], [0.731, 7.292, 9.783], [6.587, 2.969, 11.673], [4.944, 6.432, 7.051], [1.363, 0.512, 6.034], [7.768, 2.409, 9.467], [9.888, 10.013, 13.41], [7.773, 0.113, 8.278], [4.417, 0.732, 10.018], [8.379, 9.39, 6.108], [6.948, 2.892, 14.923], [7.14, 9.61, 7.165], [4.124, 10.233, 6.915], [3.674, 7.267, 7.686], [7.222, 8.994, 12.599], [10.28, 2.947, 6.515], [10.191, 7.406, 11.022], [7.584, 8.264, 14.046], [1.929, 1.46, 11.307], [7.97, 2.411, 11.078], [10.193, 4.926, 13.296], [0.056, 8.493, 7.571], [9.87, 8.713, 6.118], [5.786, 9.161, 11.833], [0.662, 0.494, 11.489], [8.796, 7.234, 13.848], [4.661, 2.341, 10.256], [7.341, 5.311, 16.076], [2.177, 4.13, 14.804], [9.252, 5.818, 6.568], [8.962, 2.128, 7.053], [4.646, 5.018, 10.886], [8.861, 4.971, 12.244], [9.746, 4.379, 5.924], [3.961, 7.389, 9.281], [6.796, 8.162, 7.829], [7.65, 5.815, 6.973], [4.055, 0.388, 8.408], [0.745, 3.134, 7.83], [3.218, 0.464, 11.124], [5.228, 7.049, 21.873], [8.514, 4.622, 19.064], [5.553, 0.54, 17.945], [8.941, 5.775, 17.374], [5.227, 3.165, 23.346], [6.8, 8.233, 19.275], [3.478, 4.461, 22.976], [1.611, 0.404, 18.053], [1.728, 3.166, 23.348], [6.979, 9.712, 22.974], [10.478, 0.682, 21.588], [6.978, 3.211, 21.392], [2.281, 9.016, 17.369], [5.23, 8.417, 23.344], [5.228, 0.357, 23.398], [3.542, 1.25, 17.984], [3.476, 3.21, 21.391], [1.611, 4.827, 16.704], [3.478, 9.711, 22.974], [10.21, 10.188, 18.575], [6.976, 4.461, 22.976], [10.286, 3.261, 19.215], [5.065, 9.634, 19.251], [0.289, 4.985, 18.269], [3.478, 0.683, 21.584], [8.7, 2.129, 19.706], [8.726, 7.047, 21.874], [10.481, 8.462, 21.388], [1.773, 7.199, 19.704], [8.55, 1.106, 16.189], [10.478, 9.709, 22.975], [1.669, 2.159, 19.744], [3.479, 5.934, 21.587], [7.379, 9.821, 18.124], [5.353, 2.018, 19.739], [1.727, 7.047, 21.872], [5.02, 5.034, 15.116], [0.675, 2.33, 17.541], [4.814, 7.752, 17.162], [8.728, 8.416, 23.345], [8.727, 0.358, 23.403], [6.987, 3.381, 19.326], [10.338, 5.666, 15.834], [2.677, 6.397, 16.621], [10.479, 3.209, 21.394], [8.996, 9.676, 16.892], [0.132, 8.366, 19.306], [3.529, 2.871, 19.216], [0.396, 10.656, 16.145], [5.229, 1.798, 21.873], [3.479, 8.46, 21.389], [1.728, 5.607, 23.399], [5.227, 5.607, 23.401], [5.578, 5.86, 17.041], [1.728, 1.797, 21.876], [8.729, 3.166, 23.349], [3.583, 8.717, 14.916], [4.424, 3.511, 12.884], [8.724, 5.607, 23.402], [6.976, 5.933, 21.586], [9.786, 7.797, 17.444], [6.981, 8.462, 21.388], [1.727, 8.416, 23.343], [6.98, 0.685, 21.586], [1.729, 0.357, 23.401], [3.438, 8.363, 19.178], [10.477, 4.461, 22.978], [1.982, 9.789, 19.658], [5.111, 7.165, 19.78], [8.765, 7.588, 19.82], [8.73, 1.799, 21.877], [10.476, 5.934, 21.588], [6.181, 7.697, 14.664], [10.257, 6.492, 14.289], [8.997, 3.393, 16.698], [2.377, 7.956, 15.986], [0.123, 2.179, 14.533], [3.702, 4.662, 13.962], [5.534, 4.53, 18.549], [6.7, 4.582, 14.555], [7.179, 6.821, 17.912], [0.91, 3.513, 13.572], [8.509, 0.935, 11.561], [5.213, 8.707, 15.706], [1.279, 7.546, 14.577], [2.992, 4.081, 17.872], [6.71, 2.273, 17.555], [5.388, 10.348, 16.188], [0.683, 0.379, 14.285], [10.122, 1.969, 16.2], [8.086, 9.177, 15.281], [0.627, 7.074, 12.328]]}, "run_times": ["melt and quench of 2 cells with the learned potential PET-MAD, 64 runs (164 atoms): 2,020 to 6,448 s each on 4 vCPUs (AMD EPYC, Intel Xeon).", "r²SCAN relaxation, 128 runs (164 atoms): 102 to 666 s each on 16 vCPUs (AMD EPYC, Intel Xeon).", "HSE06 single point, 4 runs (164 atoms): 408 to 1,128 s each on 16 vCPUs (AMD EPYC, Intel Xeon)."]}